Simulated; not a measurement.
{"formula": "Rh2NiGe", "space_group": "Fmmm", "property": "Bader charges", "method": {"name": "r²SCAN, with Bader's analysis of the density", "program": "our DFT code", "known_error": "In our tests on over 100 crystals, our DFT code's and VASP's mean charges of an element differed by 0.01 e in the median, and by about 0.3 e at most, in perchlorates, where our DFT code's match a calculation with all the electrons."}, "notes": ["A Bader charge is not an oxidation state: in a salt it's usually smaller, and in an alloy it also counts how the atoms share the space.", "Our own script averages the atoms' charges, and gives any maximum of the density on a bond between two like atoms of a non-metal or metalloid to those atoms.", "Electrons between the atoms, as in an electride, count as an atom's unless the density has a maximum there.", "The remaining notes are on the crystal's structure and ground state.", "r²SCAN can give a metal moments that are too large, or that the real one lacks, and can choose the wrong order."], "caution": "The crystal's structure or ground state is in some doubt; see the notes after the results.", "structure": {"cell": {"a": 6.733, "b": 7.802, "c": 7.916}, "sites": [["Rh", "8f", 0.25, 0.25, 0.25], ["Rh", "8g", 0.2061, 0, 0], ["Ni", "8h", 0, 0.2804, 0], ["Ge", "8i", 0, 0, 0.2701]], "relaxed_in": "r²SCAN", "starting_structure": "a calculated one from the Alexandria database"}, "values": {"mean_charges_e": {"Rh": -0.31, "Ni": 0.18, "Ge": 0.44}, "mean_basin_volumes_Å3": {"Rh": 14.8, "Ni": 10.4, "Ge": 11.9}}, "ground_state": {"method": "r²SCAN", "program": "our DFT code", "energy_above_hull_meV_per_atom": 61, "magnetic_order": "ferromagnetic", "kind_of_order_is_decided_in_this_method": false}, "notes_on_the_results": {"notes": ["The remaining notes are on the crystal's structure and ground state.", "Another structure of this formula, one built by analogy with a form of Rh₂MnGe, in space group Fm-3m, lies 27 meV per atom below the crystal.", "The magnetic order is undecided, since the lowest states are too close to rank with confidence."]}, "run_times": {"this_property": ["Our DFT code, r²SCAN single point with Bader charges (8 atoms, 10×10×10 k-mesh, spin-polarised): 64 s on 16 vCPUs (Intel Xeon)."]}}